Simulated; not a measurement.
{"case": "Sn in place of Al, Ga or In at the interface of In₀.₅Al₀.₅P on In₀.₅Ga₀.₅P(001)", "method": "The results below are calculated by density functional theory, and not measured. Each follows the name of its functional. The learned potential PET-MAD relaxed 144 starting structures. From its lowest and displacements of the best, r²SCAN in our DFT code (PAW, 500 eV, Gaussian smearing of 0.1 eV) relaxed 23 to 0.02 eV/Å on a shifted 3×3 k-mesh, and gave the listed sites' values on 7×7. The cell keeps the clean superlattice's size. HSE06, also in our DFT code, ran on the whole cell at r²SCAN's structures. Its value is its difference from r²SCAN on 3×3, added to r²SCAN's. Taking that on 2×2 instead moves the energies and shifts that are given by up to 0.01 eV. Band edges are the bulk crystal's in the same functional, placed in the cell by the potential at its atoms. For the lower density, only each region's lowest site, and any undistorted rival of a distorted one, were relaxed again by r²SCAN in a wider cell, with spin where they had it and values on 4×4. The meshes leave a change of under about 0.03 eV between the densities unresolved. A site has spin only where a moment is given. Nothing has spin–orbit coupling.", "check_against_measurements": "Eight partition energies, of B, P and As between Si or Ge and SiGe and of Be and Zn at junctions on GaAs and InP, were compared with values worked out from measured concentrations, after scaling to the measured alloy where that differed. r²SCAN had the preferred side right in all eight and missed them by 0.05 eV (root mean square), and HSE06 by 0.07 eV, against 0.12 eV for guessing no preference. Arsenic was tested only against Ge, and the values on Si are means over two ordered alloys, of which that with 25% Ge gave P no preference. No measurement tested the segregation energies to the interface itself, the shifts, the offsets, any interstitial, any other dopant or host, or any other sort of junction.", "numerical_checks": "In 13 cases at such junctions, r²SCAN single points in VASP came within 0.02 eV of our DFT code's for one segregation energy each and any shift, and a finer k-mesh moved those by up to 0.02 eV. A longer search found no lower site for that energy. In eight more, with Li, Na, Cu, Br, Tl, Pb, Sc and Cd, r²SCAN in VASP came within 0.03 eV.", "limits": "This is one ordered interface at 0 K, with one dopant atom in each cell. It has no steps, dislocations, vacancies, clusters or second phases, which can dominate a real sample, and nothing tests whether so much of the dopant would dissolve.", "interface": "Calculated figures here are r²SCAN's, unless another method is named. The cell is a coherent (001) superlattice of 28 Å of In₀.₅Ga₀.₅P and 28 Å of In₀.₅Al₀.₅P, in the zinc-blende structure, at r²SCAN's lattice constant of In₀.₅Ga₀.₅P (a = 5.679 Å). The In₀.₅Al₀.₅P is compressed by 0.1% in the plane. The In₀.₅Ga₀.₅P is an ordered stand-in for the random alloy, in which every P has two In and two Ga neighbours. Its cations have the CuAu order, along an axis in the interface's plane. The In₀.₅Al₀.₅P is an ordered stand-in for the random alloy, in which every P has two In and two Al neighbours. Its cations have the CuAu order, along an axis in the interface's plane. The two crystals share a plane of P at each interface, which is counted with the crystal below it. The atoms and the period were relaxed in r²SCAN from the ideal lattice's sites. No intermixed or stepped interface was tried, and there are no dislocations.", "definitions": "The segregation energy is that of the cell with Sn on the lowest site found at the interface, less that with it on the lowest found in one side's interior, both in place of Al, Ga or In. It is negative where the dopant prefers the interface, which reaches from about 4.5 Å under the boundary to 3.6 Å over it. The boundary is the height at which In₀.₅Ga₀.₅P, below, meets In₀.₅Al₀.₅P. The energies in sites count from that lowest site at the interface. Every cell is neutral and has one dopant, so in an interior too the dopants form a sheet. Its carriers can pass to the other side, 1 to 2 nm away, so that reference isn't a bulk crystal's at a set Fermi level. The shift is the rise that the dopant gives to the bands of In₀.₅Al₀.₅P against those of In₀.₅Ga₀.₅P, from the electrostatic potential at each side's deep atoms, followed along its slope to the boundary. Only one of the cell's two interfaces is doped. An offset is the edge of In₀.₅Al₀.₅P less that of In₀.₅Ga₀.₅P. Sites that replace different atoms are compared at the chemical potentials that the crystals InP, GaP and AlP set. It wasn't tried in place of P or as an interstitial, where it may lie lower.", "dopant_density_in_1e14_per_cm2": 1.55, "segregation_energy_eV": {"from the interior of In₀.₅Ga₀.₅P": {"r2SCAN": 0.03, "HSE06": 0.02}, "from the interior of In₀.₅Al₀.₅P": {"r2SCAN": 0.0, "HSE06": 0.0}}, "band_offset_shift_eV": {"r2SCAN": null, "HSE06": null}, "lowest_site_at_the_interface": {"relaxed_in": "r2SCAN", "place": "the second atomic layer of In₀.₅Ga₀.₅P", "sort": "in place of Ga", "height_over_the_boundary_A": -1.4, "neighbours": "4 P at 2.59 to 2.62 Å", "replaces_atom": 75}, "partition_energy_eV": {"inside In₀.₅Al₀.₅P less inside In₀.₅Ga₀.₅P": {"r2SCAN": 0.03, "HSE06": 0.02}}, "band_offsets_eV": {"r2SCAN": {"clean": {"valence": -0.23, "conduction": 0.32}}, "HSE06": {"clean": {"valence": -0.23, "conduction": 0.28}}}, "at_a_lower_density_in_r2SCAN": {"dopant_density_in_1e14_per_cm2": 0.78, "segregation_energy_eV": {"from the interior of In₀.₅Ga₀.₅P": 0.03, "from the interior of In₀.₅Al₀.₅P": -0.07}, "band_offset_shift_eV": null, "neighbours_at_the_interface": "4 P at 2.60 Å"}, "sites": [{"relaxed_in": "r2SCAN", "place": "the interior of In₀.₅Ga₀.₅P", "sort": "in place of Ga", "height_over_the_boundary_A": -15.6, "neighbours": "4 P at 2.58 to 2.61 Å", "replaces_atom": 35, "counts_as_the_interface": false, "energy_eV": {"r2SCAN": -0.03, "HSE06": -0.02}}, {"relaxed_in": "r2SCAN", "place": "the eighth atomic layer of In₀.₅Ga₀.₅P", "sort": "in place of In", "height_over_the_boundary_A": -9.9, "neighbours": "4 P at 2.59 Å", "replaces_atom": 49, "counts_as_the_interface": false, "energy_eV": {"r2SCAN": 0.04}}, {"relaxed_in": "r2SCAN", "place": "the fourth atomic layer of In₀.₅Ga₀.₅P", "sort": "in place of Ga", "height_over_the_boundary_A": -4.3, "neighbours": "4 P at 2.58 to 2.61 Å", "replaces_atom": 67, "counts_as_the_interface": true, "energy_eV": {"r2SCAN": 0.0, "HSE06": 0.01}, "band_offset_shift_eV": {"r2SCAN": null, "HSE06": null}}, {"relaxed_in": "r2SCAN", "place": "the second atomic layer of In₀.₅Ga₀.₅P", "sort": "in place of Ga", "height_over_the_boundary_A": -1.4, "neighbours": "4 P at 2.59 to 2.62 Å", "replaces_atom": 75, "counts_as_the_interface": true, "energy_eV": {"r2SCAN": 0.0, "HSE06": 0.0}, "band_offset_shift_eV": {"r2SCAN": null, "HSE06": null}}, {"relaxed_in": "r2SCAN", "place": "the first atomic layer of In₀.₅Al₀.₅P", "sort": "in place of Al", "height_over_the_boundary_A": 1.4, "neighbours": "4 P at 2.59 to 2.62 Å", "replaces_atom": 83, "counts_as_the_interface": true, "energy_eV": {"r2SCAN": 0.04}, "band_offset_shift_eV": {"r2SCAN": null}}, {"relaxed_in": "r2SCAN", "place": "the first atomic layer of In₀.₅Al₀.₅P", "sort": "in place of In", "height_over_the_boundary_A": 1.4, "neighbours": "4 P at 2.59 to 2.60 Å", "replaces_atom": 81, "counts_as_the_interface": true, "energy_eV": {"r2SCAN": 0.02}, "band_offset_shift_eV": {"r2SCAN": null}}, {"relaxed_in": "r2SCAN", "place": "the interior of In₀.₅Al₀.₅P", "sort": "in place of Al", "height_over_the_boundary_A": 12.8, "neighbours": "4 P at 2.60 to 2.62 Å", "replaces_atom": 115, "counts_as_the_interface": false, "energy_eV": {"r2SCAN": 0.07}}, {"relaxed_in": "r2SCAN", "place": "the interior of In₀.₅Al₀.₅P", "sort": "in place of In", "height_over_the_boundary_A": 12.8, "neighbours": "4 P at 2.60 Å", "replaces_atom": 113, "counts_as_the_interface": false, "energy_eV": {"r2SCAN": 0.0, "HSE06": 0.0}}], "change_in_an_electrons_potential_energy": {"about": "In r²SCAN, with the dopant on that lowest site: the median over the other atoms in slices of 4 Å, against the deep atoms of In₀.₅Ga₀.₅P.", "height_over_the_boundary_A": [-26, -22, -18, -14, -10, -6, -1, 2, 6, 10, 14, 18, 22, 26, 28], "eV": [0.0, 0.0, 0.0, 0.0, -0.01, -0.04, -0.15, -0.1, -0.05, -0.04, -0.03, -0.02, -0.01, -0.01, -0.01]}, "why_null": ["For r²SCAN's shift, HSE06's shift, the lower density's shift and a shift in sites: the doped cell has a partly filled band or bent bands, so that the shift depends on where it's read."], "structures": {"about": "Cartesian positions in Å, both relaxed in r²SCAN. The doped one has the lowest site at the interface, and began from PET-MAD's relaxed structure. Atoms count from 1.", "cell": [[8.032, 0.0, 0.0], [0.0, 8.032, 0.0], [0.0, 0.0, 56.7948]], "boundary_z": 27.65, "clean": ["In 0.000 -0.001 0.709", "In 4.016 4.017 0.709", "Ga 4.015 0.001 0.718", "Ga 0.000 4.015 0.718", "P 2.092 -0.088 2.131", "P 6.108 3.928 2.131", "P 5.939 0.087 2.131", "P 1.923 4.103 2.131", "In 2.006 2.008 3.546", "In 6.024 6.024 3.546", "Ga 2.008 6.024 3.549", "Ga 6.022 2.008 3.549", "P 4.099 1.923 4.965", "P 0.085 5.938 4.965", "P 3.931 6.111 4.965", "P -0.088 2.094 4.965", "In -0.001 0.000 6.382", "In 4.013 4.017 6.383", "Ga 4.015 0.001 6.382", "Ga -0.002 4.016 6.383", "P 2.093 -0.084 7.800", "P 6.108 3.932 7.800", "P 5.936 0.088 7.800", "P 1.920 4.103 7.800", "In 2.003 2.009 9.218", "In 6.021 6.026 9.218", "Ga 2.006 6.026 9.217", "Ga 6.019 2.010 9.217", "P 4.098 1.927 10.635", "P 0.083 5.941 10.635", "P 3.927 6.114 10.635", "P -0.090 2.097 10.635", "In -0.005 0.003 12.053", "In 4.010 4.020 12.053", "Ga 4.011 0.005 12.052", "Ga -0.005 4.019 12.052", "P 2.089 -0.079 13.470", "P 6.104 3.936 13.470", "P 5.933 0.092 13.470", "P 1.916 4.108 13.471", "In 2.001 2.014 14.888", "In 6.017 6.030 14.887", "Ga 2.002 6.031 14.888", "Ga 6.017 2.014 14.887", "P 4.095 1.931 16.305", "P 0.079 5.945 16.305", "P 3.924 6.118 16.305", "P -0.093 2.101 16.305", "In -0.006 0.007 17.723", "In 4.009 4.025 17.724", "Ga 4.009 0.009 17.723", "Ga -0.008 4.023 17.723", "P 2.088 -0.077 19.141", "P 6.103 3.939 19.141", "P 5.931 0.095 19.140", "P 1.914 4.110 19.140", "In 2.003 2.016 20.559", "In 6.019 6.033 20.559", "Ga 2.002 6.032 20.558", "Ga 6.018 2.016 20.558", "P 4.097 1.931 21.976", "P 0.081 5.945 21.976", "P 3.924 6.117 21.976", "P -0.092 2.100 21.976", "In -0.002 0.006 23.395", "In 4.012 4.024 23.395", "Ga 4.012 0.008 23.391", "Ga -0.005 4.022 23.392", "P 2.093 -0.081 24.811", "P 6.108 3.936 24.811", "P 5.933 0.088 24.809", "P 1.916 4.102 24.810", "In 2.009 2.010 26.233", "In 6.024 6.029 26.233", "Ga 2.007 6.026 26.224", "Ga 6.024 2.011 26.223", "P 4.107 1.921 27.649", "P 0.090 5.936 27.649", "P 3.925 6.110 27.648", "P -0.090 2.093 27.648", "In 0.003 -0.001 29.070", "In 4.018 4.015 29.071", "Al 4.018 -0.002 29.066", "Al 0.001 4.014 29.065", "P 2.102 -0.095 30.490", "P 6.117 3.923 30.490", "P 5.936 0.083 30.490", "P 1.918 4.098 30.490", "In 2.013 2.001 31.914", "In 6.028 6.019 31.915", "Al 2.011 6.017 31.911", "Al 6.028 2.003 31.911", "P 4.112 1.911 33.335", "P 0.095 5.926 33.335", "P 3.929 6.106 33.335", "P -0.086 2.091 33.335", "In 0.005 -0.007 34.757", "In 4.020 4.008 34.758", "Al 4.022 -0.008 34.756", "Al 0.004 4.008 34.757", "P 2.104 -0.099 36.179", "P 6.119 3.917 36.179", "P 5.939 0.081 36.179", "P 1.922 4.098 36.180", "In 2.014 1.999 37.602", "In 6.029 6.015 37.602", "Al 2.014 6.016 37.601", "Al 6.029 1.999 37.601", "P 4.112 1.910 39.024", "P 0.096 5.926 39.024", "P 3.931 6.107 39.024", "P -0.085 2.091 39.024", "In 0.004 -0.007 40.446", "In 4.019 4.009 40.446", "Al 4.021 -0.008 40.447", "Al 0.003 4.009 40.446", "P 2.103 -0.096 41.868", "P 6.117 3.920 41.868", "P 5.938 0.085 41.869", "P 1.921 4.101 41.868", "In 2.010 2.003 43.290", "In 6.026 6.019 43.291", "Al 2.010 6.019 43.290", "Al 6.027 2.003 43.291", "P 4.109 1.914 44.712", "P 0.092 5.930 44.712", "P 3.928 6.111 44.713", "P -0.088 2.096 44.714", "In 0.000 -0.004 46.135", "In 4.015 4.013 46.134", "Al 4.017 -0.002 46.135", "Al 0.000 4.014 46.135", "P 2.098 -0.090 47.557", "P 6.114 3.926 47.557", "P 5.935 0.091 47.558", "P 1.918 4.107 47.557", "In 2.007 2.008 48.979", "In 6.024 6.025 48.979", "Al 2.008 6.024 48.980", "Al 6.024 2.009 48.980", "P 4.106 1.918 50.401", "P 0.090 5.934 50.402", "P 3.926 6.117 50.402", "P -0.091 2.101 50.402", "In 0.000 0.001 51.822", "In 4.015 4.017 51.822", "Al 4.016 0.002 51.826", "Al -0.001 4.018 51.826", "P 2.096 -0.091 53.247", "P 6.112 3.926 53.247", "P 5.935 0.094 53.246", "P 1.919 4.109 53.246", "In 2.008 2.009 54.666", "In 6.023 6.026 54.666", "Al 2.007 6.025 54.671", "Al 6.024 2.010 54.672", "P 4.102 1.918 56.089", "P 0.085 5.933 56.088", "P 3.929 6.115 56.088", "P -0.087 2.098 56.088"], "doped": ["In 0.008 0.003 0.708", "In 4.024 4.019 0.708", "Ga 4.024 0.004 0.717", "Ga 0.008 4.020 0.717", "P 2.101 -0.080 2.125", "P 6.117 3.936 2.126", "P 5.949 0.096 2.126", "P 1.933 4.111 2.125", "In 2.022 2.017 3.537", "In 6.038 6.033 3.537", "Ga 2.022 6.033 3.539", "Ga 6.038 2.017 3.540", "P 4.116 1.935 4.952", "P 0.101 5.951 4.951", "P 3.946 6.124 4.951", "P -0.070 2.108 4.951", "In 0.021 0.014 6.364", "In 4.036 4.031 6.364", "Ga 4.035 0.015 6.365", "Ga 0.020 4.031 6.364", "P 2.115 -0.067 7.779", "P 6.132 3.950 7.776", "P 5.960 0.105 7.776", "P 1.943 4.122 7.778", "In 2.034 2.028 9.191", "In 6.050 6.044 9.190", "Ga 2.033 6.044 9.193", "Ga 6.050 2.029 9.187", "P 4.131 1.948 10.600", "P 0.112 5.962 10.606", "P 3.958 6.135 10.604", "P -0.060 2.119 10.602", "In 0.029 0.027 12.017", "In 4.050 4.040 12.017", "Ga 4.050 0.029 12.014", "Ga 0.030 4.041 12.018", "P 2.129 -0.050 13.422", "P 6.142 3.958 13.435", "P 5.970 0.118 13.433", "P 1.955 4.130 13.427", "In 2.045 2.039 14.845", "In 6.060 6.056 14.846", "Ga 2.048 6.060 14.828", "Ga 6.059 2.038 14.852", "P 4.135 1.955 16.267", "P 0.135 5.980 16.242", "P 3.960 6.146 16.251", "P -0.045 2.129 16.263", "In 0.046 0.030 17.672", "In 4.049 4.058 17.670", "Ga 4.049 0.027 17.676", "Ga 0.054 4.067 17.657", "P 2.130 -0.056 19.105", "P 6.163 4.000 19.051", "P 5.978 0.112 19.075", "P 1.962 4.139 19.098", "In 2.050 2.044 20.516", "In 6.062 6.063 20.512", "Ga 2.045 6.055 20.524", "Ga 6.075 2.072 20.429", "P 4.191 1.992 21.862", "P 0.116 5.966 21.950", "P 3.972 6.148 21.945", "P -0.077 2.127 21.890", "In 0.020 0.057 23.328", "In 4.062 4.035 23.343", "Ga 4.114 0.096 23.282", "Ga -0.007 4.016 23.334", "P 2.180 0.121 24.631", "P 6.127 3.928 24.807", "P 5.977 0.093 24.795", "P 1.932 4.027 24.718", "In 2.006 2.035 26.260", "In 5.972 6.022 26.222", "Sn 1.881 6.117 26.242", "Ga 6.028 2.000 26.236", "P 4.104 1.900 27.674", "P -0.159 5.858 27.870", "P 3.975 6.091 27.762", "P -0.101 2.053 27.685", "In -0.071 -0.014 29.169", "In 3.992 3.963 29.145", "Al 4.003 0.000 29.141", "Al -0.098 3.920 29.195", "P 2.063 -0.120 30.539", "P 6.042 3.839 30.626", "P 5.882 0.078 30.601", "P 1.873 4.062 30.544", "In 1.963 1.970 31.983", "In 5.982 5.981 31.980", "Al 1.970 5.987 31.966", "Al 5.957 1.955 32.059", "P 4.032 1.871 33.444", "P 0.055 5.897 33.392", "P 3.880 6.076 33.399", "P -0.123 2.056 33.423", "In -0.035 -0.047 34.830", "In 3.968 3.987 34.833", "Al 3.963 -0.052 34.841", "Al -0.035 3.984 34.825", "P 2.053 -0.136 36.261", "P 6.076 3.894 36.240", "P 5.894 0.051 36.243", "P 1.875 4.077 36.254", "In 1.972 1.973 37.665", "In 5.989 5.989 37.666", "Al 1.968 5.986 37.680", "Al 5.989 1.974 37.658", "P 4.074 1.887 39.079", "P 0.051 5.902 39.091", "P 3.893 6.082 39.087", "P -0.127 2.068 39.081", "In -0.031 -0.027 40.502", "In 3.987 3.984 40.502", "Al 3.987 -0.028 40.501", "Al -0.032 3.984 40.504", "P 2.070 -0.115 41.918", "P 6.085 3.898 41.922", "P 5.904 0.066 41.920", "P 1.889 4.080 41.918", "In 1.984 1.983 43.337", "In 6.000 6.000 43.336", "Al 1.984 6.000 43.335", "Al 5.999 1.983 43.340", "P 4.083 1.897 44.756", "P 0.068 5.914 44.753", "P 3.903 6.095 44.754", "P -0.113 2.078 44.755", "In -0.017 -0.020 46.172", "In 3.998 3.997 46.172", "Al 3.998 -0.019 46.172", "Al -0.017 3.997 46.172", "P 2.081 -0.105 47.590", "P 6.098 3.911 47.589", "P 5.917 0.076 47.589", "P 1.901 4.092 47.589", "In 1.997 1.994 49.007", "In 6.013 6.010 49.007", "Al 1.996 6.010 49.008", "Al 6.013 1.995 49.007", "P 4.096 1.908 50.424", "P 0.080 5.924 50.425", "P 3.916 6.106 50.424", "P -0.100 2.090 50.424", "In -0.005 -0.008 51.840", "In 4.011 4.008 51.840", "Al 4.011 -0.008 51.843", "Al -0.005 4.008 51.843", "P 2.093 -0.095 53.260", "P 6.109 3.921 53.260", "P 5.932 0.088 53.259", "P 1.916 4.104 53.260", "In 2.010 2.006 54.674", "In 6.026 6.022 54.674", "Al 2.009 6.022 54.680", "Al 6.026 2.006 54.680", "P 4.105 1.920 56.092", "P 0.089 5.936 56.092", "P 3.933 6.117 56.092", "P -0.084 2.101 56.092"]}, "run_times": ["r²SCAN relaxation in our DFT code, 24 runs (160 atoms): 151 to 621 s each on 16 vCPUs (AMD EPYC, Intel Xeon).", "search of the dopant's sites with the learned potential PET-MAD (160 atoms): 292 s on 16 vCPUs (AMD EPYC).", "r²SCAN single point in our DFT code, 21 runs (2 to 160 atoms): 5 to 842 s each on 16 vCPUs (AMD EPYC, Intel Xeon).", "r²SCAN single point in our DFT code, 13 runs (160 to 320 atoms): 246 to 573 s each on 32 vCPUs (AMD EPYC).", "HSE06 single point in our DFT code, 9 runs (160 atoms): 87 to 320 s each on 32 vCPUs (AMD EPYC).", "HSE06 single point in our DFT code, 3 runs (2 to 160 atoms): 8 to 191 s each on 16 vCPUs (AMD EPYC).", "r²SCAN relaxation in our DFT code, 4 runs (320 atoms): 130 to 289 s each on 32 vCPUs (AMD EPYC).", "r²SCAN band edges of a bulk crystal in our DFT code, 4 runs (8 atoms): 6 to 13 s each on 16 vCPUs (AMD EPYC).", "HSE06 band edges of a bulk crystal in our DFT code, 2 runs (8 atoms): 25 to 29 s each on 16 vCPUs (AMD EPYC)."]}